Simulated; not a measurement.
{"formula": "Ni3GeS4", "space_group": "C2", "property": "surface energy and band edges", "of": {"face": "(0 0 1)", "termination": "half a plane of Ni, with S at 0.57 Å beneath it as cut"}, "method": {"name": "r²SCAN on a slab", "program": "dft"}, "notes": ["The cut leaves half of one plane on each side, and a face that ends in a whole plane can have very different values.", "The cut breaks 13.8 Ni–S (2.20 to 2.25 Å) bonds per nm², for the two new faces together.", "The slab is bare and stoichiometric. A learned potential (PET-OMat) chose its cut and starting positions, from which r²SCAN relaxed it.", "The remaining notes are on the crystal's structure and ground state.", "r²SCAN's large moments can open a gap in a chalcogenide or pnictide of Fe, Co or Ni that is really a metal, as FeSe is, though a real gap may also be over twice as wide.", "r²SCAN can choose the wrong magnetic order, or give one to a crystal that really has none."], "caution": "Some of these results are doubtful; see the notes after them.", "structure": {"cell": {"a": 11.519, "b": 5.032, "c": 5.165, "beta": 114.03}, "sites": [["Ni", "2a", 0, 0, 0], ["Ni", "4c", 0.2476, 0.4577, 0.2177], ["Ge", "2b", 0, 0.4581, 0.5], ["S", "4c", 0.1174, 0.7131, 0.8791], ["S", "4c", 0.1372, 0.2006, 0.3948]], "relaxed_in": "r²SCAN", "starting_structure": "a calculated one from the Open Quantum Materials Database", "slab": {"atoms": 64, "thickness_A": 18.9, "surface_cell": {"a": 5.03, "b": 11.52, "gamma": 90.0}}}, "values": {"surface_energy_J_per_m2": null, "ionisation_energy_eV": null, "electron_affinity_eV": null}, "ground_state": {"method": "r²SCAN", "program": "dft", "energy_above_hull_meV_per_atom": 54, "magnetic_order": "antiferromagnetic"}, "notes_on_the_results": {"notes": ["More than 3.5 Å below the face, neighbouring atoms move 0.5 Å against each other as the slab relaxes, so it may no longer be a piece of this crystal. So its figures are unreliable, and none is given as a value.", "The remaining notes are on the crystal's structure and ground state.", "The crystal's relaxation began in space group I-42m with 8 atoms in the primitive cell, and didn't keep that symmetry.", "Against the structure on which the magnetic orders were first compared, the lowest one's relaxation strains the crystal by up to 2.9% and shifts atoms by up to 0.19 Å."], "on_the_method": {"known_error": "None applies, since it gives no value."}}, "run_times": {"this_property": ["The learned potential PET-OMat, first guess at the structure, which DFT may not use (16 atoms): 10 s on 4 vCPUs (AMD EPYC).", "The learned potential PET-OMat, screening and relaxations of candidate slabs, 3 runs (at most 96 atoms): from 1.7 min (1 face) to 7.0 min (15 faces) on 16 vCPUs (AMD EPYC), summing to 10 min.", "r²SCAN single point, 22 runs (spin-polarised): from 11 s (16 atoms, 120 k-points) to 25 min (96 atoms, 54 k-points, cell with vacuum) on 16 vCPUs, summing to 2.4 h.", "r²SCAN relaxation in a fixed cell, 13 runs (spin-polarised, cell with vacuum): from 78 s (48 atoms, 32 k-points, 2 steps) to 20 min (96 atoms, 18 k-points, 14 steps) on 16 vCPUs, summing to 93 min.", "HSE06 single point with band energies (16 atoms, 30 k-points, bands at 7 k-points, spin-polarised): 38 s on 16 vCPUs (AMD EPYC).", "r²SCAN single point with band energies (16 atoms, 30 k-points, bands at 1 k-point, spin-polarised): 28 s on 4 vCPUs (Intel Xeon).", "r²SCAN single point with band energies (16 atoms, 81 k-points, bands at 1 k-point, spin-polarised): 13 s on 16 vCPUs (Intel Xeon).", "HSE06 single point (64 atoms, 8 k-points, spin-polarised, cell with vacuum): 26 min on 32 vCPUs (Intel Xeon).", "HSE06 single point (48 atoms, 8 k-points, spin-polarised, cell with vacuum): 23 min on 16 vCPUs (Intel Xeon).", "Together these used 87 vCPU-hours.", "These runs were for 5 cuts of its faces together."]}}